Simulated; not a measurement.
{"material": "amorphous Sn₅₂Zn₄₈ oxide", "family": "amorphous oxide semiconductors", "design": {"base": "Zn", "second": "Sn", "second_percent": 52, "third": null, "third_percent": 0, "fourth": null, "fourth_percent": 0}, "nominal_atomic_percent": {"O": 60.32, "Sn": 20.63, "Zn": 19.05}, "method": "One cell of this glass, which learned potentials quenched from the melt and DFT then relaxed. One cell's values scatter about the glass's. Springs kept the hot anions from pairing. So fast a quench leaves more disorder than a real glass has, and the composition may really crystallise or unmix. VASP then calculated the cells in r²SCAN+rVV10 at one k-point, without spin. A cell counts as relaxed if no force is over 0.15 eV/Å. A learned potential proposes how the ions follow a strain or a field, and directions in which it slides are pinned. That can leave one cell's modulus a fifth too high. The moduli are Voigt's averages, an upper bound. Neighbours are counted within 1.32 times the cation's usual distance to its three nearest anions, and their means are over the cations. The mean bond length averages each kind of bond's median. The formation energy is from the elements' crystals and molecules, whose runs had their own cutoff and k-meshes, with no correction. The electrons' responses are plain r²SCAN's. The spectrum is of independent electrons on a finer mesh, with the empty bands raised by HSE06's shift. Tauc's line is fitted where α is 30,000 to 200,000 per cm, and no gap is given where it ends well below the cells' lowest transitions. The index is at 633 nm, from ε∞ in a finite field, with that spectrum's dispersion.", "check_against_measurements": {"summary": "Against measurements on dense films and bulk glasses of oxides and oxynitrides, this method's mean error, and its root-mean-square error in a change, were: density 1% low and 5% (45 cases); Young's modulus 18% low and 21% (29 cases); index 1% high and 3% (34 cases); dielectric constant κ 3% low and 37% (76 cases); Tauc gap 13% low and 23% (31 cases, and 1 with no value). Over amorphous materials of all sorts, they were 1% high and 2% for 50 bond lengths, and 1% high and 13% for 53 coordination numbers. No formation energy or thermal conductivity was compared.", "properties": {"density": {"bar": "met", "least_change_taken_as_resolved": "12%"}, "Young's modulus": {"bar": "missed, with an error in a change of 21% (23% among films), against a bar of 11% and 64% for predicting no change", "least_change_taken_as_resolved": "26%"}, "refractive index": {"bar": "missed, with an error in a change of 4.1% among films, against a bar of 3.5% and 19% for predicting no change", "least_change_taken_as_resolved": "7%"}, "dielectric constant κ": {"bar": "missed, with an error in a change of 37% (45% among films), against a bar of 15% and 90% for predicting no change", "least_change_taken_as_resolved": "57%"}, "mean bond length": {"bar": "missed, with an error in a change of 2.7% among films, against a bar of 2% and 22% for predicting no change", "least_change_taken_as_resolved": "4%"}, "mean coordination number": {"bar": "missed, with an error in a change of 13% (15% among films), against a bar of 10% and 69% for predicting no change", "least_change_taken_as_resolved": "17%"}}}, "atoms_in_the_cell": {"O": 61, "Sn": 21, "Zn": 19}, "density_g_per_cm3": 6.088, "youngs_modulus_gpa": 106.986, "mean_coordination": 5.2, "mean_bond_length_angstrom": 2.047, "formation_energy_ev_per_atom": -1.663, "bulk_modulus_gpa": 106.587, "shear_modulus_gpa": 40.138, "failures": [], "structure_from_the_learned_potential": {"cubic_cell_side_angstrom": 10.884, "positions_angstrom": {"O": [[7.235, 5.43, 9.487], [2.029, 10.397, 9.981], [4.224, 3.158, 5.86], [7.404, 2.679, 3.212], [0.366, 1.73, 10.24], [9.499, 2.311, 5.231], [4.149, 9.615, 0.648], [10.433, 10.329, 4.326], [5.382, 6.881, 3.451], [1.783, 8.282, 4.153], [3.608, 6.728, 10.417], [5.646, 1.603, 1.502], [9.024, 0.737, 10.653], [8.483, 2.235, 8.353], [1.545, 6.836, 7.491], [3.11, 1.547, 8.464], [8.008, 5.832, 4.608], [5.715, 8.845, 6.054], [9.597, 7.432, 7.902], [0.367, 1.641, 7.589], [1.764, 3.976, 7.281], [2.353, 5.409, 4.783], [9.293, 7.138, 10.469], [9.826, 4.326, 10.625], [0.139, 9.42, 1.321], [2.438, 0.237, 5.782], [7.745, 5.262, 1.889], [4.606, 6.423, 6.126], [0.721, 9.582, 7.318], [8.9, 10.833, 7.127], [7.202, 3.434, 5.774], [1.109, 2.722, 4.577], [3.027, 1.494, 0.686], [10.301, 9.702, 9.583], [2.956, 7.097, 2.114], [9.663, 4.564, 7.358], [2.548, 4.323, 2.234], [6.021, 7.519, 0.823], [7.778, 10.115, 1.505], [7.473, 8.482, 4.099], [3.433, 9.236, 8.276], [1.255, 7.382, 10.252], [7.457, 6.705, 6.931], [9.102, 7.687, 2.057], [6.508, 0.898, 5.365], [7.729, 9.099, 9.818], [4.973, 9.826, 3.157], [5.73, 7.582, 8.912], [7.754, 2.722, 0.475], [4.059, 4.958, 8.43], [10.441, 4.852, 4.946], [5.288, 4.185, 3.271], [0.451, 6.079, 2.046], [10.837, 1.409, 1.946], [5.046, 4.254, 0.311], [4.174, 1.611, 3.768], [9.989, 3.85, 2.538], [5.798, 0.199, 9.872], [1.964, 4.307, 10.306], [10.215, 7.763, 5.331], [2.197, 10.697, 2.526]], "Sn": [[5.702, 2.656, 4.556], [7.966, 1.647, 6.496], [9.187, 9.105, 0.42], [9.817, 2.552, 0.68], [0.973, 4.513, 3.419], [9.886, 0.681, 8.812], [4.584, 8.19, 2.056], [3.464, 4.844, 6.525], [7.09, 0.734, 0.385], [4.08, 0.456, 2.165], [9.303, 6.243, 6.228], [8.592, 3.972, 4.14], [0.108, 3.306, 6.392], [1.191, 0.241, 0.777], [6.416, 3.686, 1.66], [5.249, 5.793, 9.857], [0.391, 8.128, 8.678], [7.812, 7.327, 8.894], [2.278, 10.783, 7.73], [6.347, 7.136, 5.253], [9.539, 5.838, 1.096]], "Zn": [[6.245, 10.003, 4.631], [3.971, 0.712, 9.967], [9.379, 8.718, 3.716], [2.112, 5.914, 0.728], [3.235, 3.426, 0.624], [4.556, 8.092, 7.331], [8.592, 4.104, 8.999], [2.263, 5.78, 9.029], [10.074, 9.656, 6.114], [7.203, 7.178, 2.401], [2.854, 1.953, 5.132], [3.827, 5.547, 3.326], [1.728, 2.811, 9.05], [10.626, 1.28, 3.854], [5.804, 9.085, 10.279], [1.145, 8.043, 2.37], [1.64, 10.118, 4.367], [1.452, 7.241, 5.623], [2.946, 8.602, 10.14]]}}, "structure_relaxed_by_dft": {"cubic_cell_side_angstrom": 10.872, "positions_angstrom": {"O": [[7.229, 5.424, 9.482], [2.018, 10.394, 9.964], [4.224, 3.154, 5.854], [7.399, 2.662, 3.204], [0.361, 1.737, 10.222], [9.482, 2.307, 5.233], [4.156, 9.606, 0.626], [10.42, 10.316, 4.319], [5.373, 6.877, 3.447], [1.81, 8.277, 4.155], [3.595, 6.715, 10.401], [5.639, 1.603, 1.493], [9.015, 0.733, 10.641], [8.48, 2.234, 8.35], [1.532, 6.826, 7.488], [3.119, 1.546, 8.447], [7.995, 5.824, 4.599], [5.701, 8.852, 6.045], [9.587, 7.421, 7.892], [0.374, 1.625, 7.572], [1.766, 3.973, 7.278], [2.347, 5.398, 4.782], [9.273, 7.13, 10.453], [9.823, 4.328, 10.614], [0.134, 9.413, 1.321], [2.437, 0.234, 5.78], [7.742, 5.249, 1.891], [4.594, 6.427, 6.122], [0.704, 9.584, 7.321], [8.882, 10.82, 7.119], [7.189, 3.437, 5.772], [1.105, 2.715, 4.576], [3.018, 1.495, 0.685], [10.287, 9.69, 9.582], [2.95, 7.092, 2.109], [9.653, 4.558, 7.349], [2.544, 4.309, 2.237], [6.017, 7.48, 0.807], [7.758, 10.103, 1.507], [7.473, 8.477, 4.101], [3.413, 9.223, 8.272], [1.238, 7.366, 10.252], [7.447, 6.698, 6.923], [9.095, 7.679, 2.053], [6.502, 0.894, 5.363], [7.724, 9.097, 9.792], [4.98, 9.812, 3.131], [5.72, 7.578, 8.9], [7.75, 2.727, 0.468], [4.074, 4.934, 8.425], [10.43, 4.847, 4.943], [5.288, 4.181, 3.273], [0.45, 6.076, 2.058], [10.824, 1.41, 1.946], [5.039, 4.258, 0.317], [4.174, 1.593, 3.768], [9.984, 3.838, 2.539], [5.804, 0.213, 9.844], [1.949, 4.296, 10.299], [10.21, 7.754, 5.321], [2.201, 10.669, 2.517]], "Sn": [[5.696, 2.645, 4.551], [7.951, 1.649, 6.497], [9.17, 9.096, 0.42], [9.81, 2.556, 0.678], [0.972, 4.506, 3.422], [9.878, 0.673, 8.799], [4.584, 8.174, 2.037], [3.469, 4.837, 6.523], [7.084, 0.736, 0.381], [4.078, 0.454, 2.156], [9.298, 6.236, 6.216], [8.58, 3.967, 4.131], [0.112, 3.296, 6.389], [1.187, 0.245, 0.775], [6.409, 3.682, 1.658], [5.245, 5.794, 9.852], [0.387, 8.119, 8.672], [7.799, 7.318, 8.879], [2.266, 10.779, 7.726], [6.339, 7.14, 5.25], [9.532, 5.837, 1.095]], "Zn": [[6.237, 10.004, 4.612], [3.968, 0.697, 9.954], [9.378, 8.718, 3.703], [2.103, 5.907, 0.73], [3.235, 3.426, 0.622], [4.54, 8.097, 7.319], [8.58, 4.102, 8.993], [2.254, 5.763, 9.015], [10.051, 9.636, 6.106], [7.201, 7.166, 2.41], [2.848, 1.953, 5.13], [3.822, 5.543, 3.331], [1.736, 2.802, 9.044], [10.611, 1.275, 3.855], [5.797, 9.086, 10.254], [1.146, 8.043, 2.378], [1.644, 10.113, 4.361], [1.458, 7.224, 5.613], [2.933, 8.585, 10.139]]}}, "run_times": ["melt and quench on the learned potential PET-MAD-S 1.6, 3 runs (101 atoms): 8,830 to 10,405 s each on 4 vCPUs (AMD EPYC).", "r²SCAN+rVV10 relaxation in VASP, 6 runs (98 to 101 atoms): 777 to 1,777 s each on 16 vCPUs (AMD EPYC, Intel Xeon).", "r²SCAN response to a field in VASP, 4 runs (98 to 101 atoms): 1,557 to 4,742 s each on 16 vCPUs (AMD EPYC, Intel Xeon).", "r²SCAN+rVV10 force constants in VASP, 4 runs (98 to 101 atoms): 1,703 to 3,059 s each on 16 vCPUs (AMD EPYC).", "r²SCAN+rVV10 elastic constants in VASP, 6 runs (98 to 101 atoms): 2,300 to 4,929 s each on 16 vCPUs (AMD EPYC, Intel Xeon).", "HSE06 levels in VASP, 4 runs (98 to 101 atoms): 225 to 422 s each on 16 vCPUs (AMD EPYC, Intel Xeon).", "r²SCAN optical spectrum in VASP, 4 runs (98 to 101 atoms): 1,175 to 1,969 s each on 16 vCPUs (AMD EPYC, Intel Xeon).", "melt and quench on the learned potential PET-MAD-S 1.6 (with VASP's single points, to correct its pressure), 3 runs (98 to 101 atoms): 1,835 to 6,668 s each on 16 vCPUs (AMD EPYC, Intel Xeon)."]}